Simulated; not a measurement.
{"formula": "Bi3ScO6", "space_group": "R-3", "property": "Raman spectrum", "method": {"name": "harmonic modes at Γ, from force constants, Born charges and Raman tensors by perturbation theory in r²SCAN, with Placzek's formula for a powder's areas at 532 nm and 300 K, off resonance", "program": "The DFT code, with our own scripts for the modes, their symmetries and their areas", "known_error": "In our tests on 40 insulators, half of 110 measured Raman lines were met within 1.4%, and nine in ten within 7%; the line of largest area was the one that is measured strongest in 8 of 10 crystals (whose spectra we took from memory), and no efficiency was set against a measured one."}, "notes": ["Strongest means of largest area. Widths aren't calculated, and a narrow line may stand taller.", "Only a few kinds of bond are examined in naming a mode's motion, so it may also stretch others.", "The vibrations are calculated without spin–orbit coupling, which can shift them with such heavy atoms.", "The remaining notes are on the crystal's structure and ground state.", "With spin–orbit coupling a gap in r²SCAN is usually too narrow, so it needn't be nearer the real one than the gap without."], "caution": "Some of these results are doubtful; see the notes after them.", "values": {"lines_allowed_by_symmetry": 18, "strongest_line_cm-1": 99, "strongest_line_percent_of_area": 35, "strongest_line_efficiency_1e-9_per_cm_per_sr": 1200, "total_efficiency_1e-9_per_cm_per_sr": 3500, "lines": [{"frequency_cm-1": 67, "symmetry": "Eg", "area_percent_of_strongest": 32, "kinetic_energy_and_motion": "Bi 96%"}, {"frequency_cm-1": 76, "symmetry": "Ag", "area_percent_of_strongest": 9, "kinetic_energy_and_motion": "Bi 98%"}, {"frequency_cm-1": 99, "symmetry": "Ag", "area_percent_of_strongest": 100, "kinetic_energy_and_motion": "Bi 97%"}, {"frequency_cm-1": 110, "symmetry": "Eg", "area_percent_of_strongest": 14, "kinetic_energy_and_motion": "Bi 93%"}, {"frequency_cm-1": 136, "symmetry": "Ag", "area_percent_of_strongest": 9, "kinetic_energy_and_motion": "Bi 92%"}, {"frequency_cm-1": 140, "symmetry": "Eg", "area_percent_of_strongest": 2, "kinetic_energy_and_motion": "Bi 89%"}, {"frequency_cm-1": 187, "symmetry": "Ag", "area_percent_of_strongest": 8, "kinetic_energy_and_motion": "O 98%"}, {"frequency_cm-1": 194, "symmetry": "Eg", "area_percent_of_strongest": 15, "kinetic_energy_and_motion": "O 88%"}, {"frequency_cm-1": 239, "symmetry": "Eg", "area_percent_of_strongest": 21, "kinetic_energy_and_motion": "O 99%"}, {"frequency_cm-1": 274, "symmetry": "Ag", "area_percent_of_strongest": 8, "kinetic_energy_and_motion": "O 95%; stretches Bi–O"}, {"frequency_cm-1": 294, "symmetry": "Eg", "area_percent_of_strongest": 2, "kinetic_energy_and_motion": "O 96%; stretches Bi–O"}, {"frequency_cm-1": 315, "symmetry": "Ag", "area_percent_of_strongest": 4, "kinetic_energy_and_motion": "O 97%"}, {"frequency_cm-1": 355, "symmetry": "Eg", "area_percent_of_strongest": 9, "kinetic_energy_and_motion": "O 99%; stretches Sc–O"}, {"frequency_cm-1": 378, "symmetry": "Ag", "area_percent_of_strongest": 24, "kinetic_energy_and_motion": "O 100%; stretches Bi–O"}, {"frequency_cm-1": 452, "symmetry": "Eg", "area_percent_of_strongest": 5, "kinetic_energy_and_motion": "O 97%; stretches Bi–O"}, {"frequency_cm-1": 532, "symmetry": "Ag", "area_percent_of_strongest": "<1", "kinetic_energy_and_motion": "O 99%; stretches Sc–O"}, {"frequency_cm-1": 547, "symmetry": "Eg", "area_percent_of_strongest": 6, "kinetic_energy_and_motion": "O 98%; stretches Bi–O"}, {"frequency_cm-1": 633, "symmetry": "Ag", "area_percent_of_strongest": 19, "kinetic_energy_and_motion": "O 99%; stretches Bi–O and Sc–O"}], "optical_modes_by_where_symmetry_allows_them": {"Raman": "9Ag + 9Eg", "infrared": "10Au + 10Eu"}, "mean_electronic_permittivity": 5.44}, "structure": {"cell": {"a": 10.219, "c": 10.647}, "sites": [["Bi", "18f", 0.0488, 0.2577, 0.2023], ["Sc", "3a", 0, 0, 0], ["Sc", "3b", 0, 0, 0.5], ["O", "18f", 0.0213, 0.1723, 0.8767], ["O", "18f", 0.0533, 0.1965, 0.3928]], "relaxed_in": "r²SCAN", "starting_structure": "a calculated one from the Alexandria database"}, "ground_state": {"method": "r²SCAN", "program": "dft", "energy_above_hull_meV_per_atom": 59, "magnetic_order": "none"}, "notes_on_the_results": {"notes": ["In the vibration at 99 cm⁻¹, with the largest move of an atom taken as 0.1 Å, the first-order changes of length include +0.01 to +0.02 Å for Sc–O (2.12 to 2.13 Å long) and −0.02 to +0.08 Å for Bi–O (2.13 to 2.40 Å long, and changing most at 2.40).", "For the three strongest lines, the sites with at least 15% of the kinetic energy are: Bi (97%) in the Ag line at 99 cm⁻¹; Bi (96%) in the Eg line at 67 cm⁻¹; O2 (51%) and O1 (49%) in the Ag line at 378 cm⁻¹. An element's sites are numbered in the structure's order.", "With a least direct gap of only 2.98 eV in r²SCAN, the Raman strengths are rough, and in our test a gap of 1.2 eV gave ZnO the wrong strongest line. They grow fast as a gap narrows, so any error in the gap shows in them, and a laser of 2.33 eV that is near the real gap, or above it, gives other strengths, by resonance.", "A separate calculation of its harmonic spectrum, by frozen waves, found no imaginary mode at its own wavevectors.", "The remaining notes are on the crystal's structure and ground state.", "Without spin–orbit coupling, a wide gap in r²SCAN of an oxide of Bi is typically within about 10% of the measured edge of absorption."]}, "run_times": {"this_property": ["r²SCAN DFPT Γ-point phonons, permittivity and Born charges with their ground state (20 atoms, 54 k-points, further k-points of its own for the field's response): 67 s on 16 vCPUs (AMD EPYC).", "r²SCAN DFPT Raman tensors and χ⁽²⁾ with their ground state (20 atoms, 4×4×4 k-mesh, further k-points of its own for the field's response): 1.7 min on 16 vCPUs (AMD EPYC).", "Together these used 45 vCPU-minutes."]}}